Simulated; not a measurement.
{"formula": "Cs3HF2", "space_group": "I4/mmm", "property": "refractive index and optical absorption", "method": {"name": "r²SCAN+rVV10 by independent particles, moved to HSE06's gap, without excitons, local fields, phonons or spin–orbit coupling", "program": "dft", "known_error": "In our tests on 54 crystals with direct gaps over 1.2 eV, it missed the refractive index measured below the gap by 3% on average, while Abbe numbers were about a quarter too high, and absorption near the edge was often only half the measured."}, "notes": ["The onsets rest on HSE06's gap, which is too narrow in such halides, and leave out excitons, which lower a real edge and so take back part of that error. In our tests on five, that gap lay from 1.5 eV under the measured edge of absorption to 0.3 above it.", "Coordinates of k are in the reciprocal axes of the conventional cell.", "The remaining notes are on the crystal's structure and ground state.", "The gap in r²SCAN+rVV10 is typically 20 to 30% too narrow, by our tests."], "values": {"refractive_index_at_long_wavelengths": 1.61, "electronic_permittivity": 2.6, "refractive_index_at_589_nm": 1.64, "refractive_index_at_589_nm_by_polarisation": {"across c": 1.64, "along c": 1.63}, "birefringence_at_long_wavelengths": 0.01, "birefringence_at_589_nm": 0.014, "abbe_number": 32, "onset_of_direct_absorption_at_1_per_μm_eV": 4.01, "onset_above_band_gap_eV": 0.0, "onset_of_direct_absorption_at_10_per_μm_eV": 5.48, "direct_absorption_at_589_nm_per_μm": 0, "efficiency_of_an_ideal_solar_cell_0.5_μm_thick_by_direct_absorption_percent": 0.0}, "structure": {"cell": {"a": 4.259, "c": 18.085}, "sites": [["Cs", "2a", 0, 0, 0], ["Cs", "4e", 0, 0, 0.3305], ["H", "2b", 0, 0, 0.5], ["F", "4e", 0, 0, 0.1666]], "relaxed_in": "r²SCAN+rVV10", "starting_structure": "a calculated one, made by putting other elements into a structure from the Materials Project or the Crystallography Open Database and relaxing it with the learned potential PET-OMat"}, "ground_state": {"method": "r²SCAN+rVV10", "program": "dft", "energy_above_hull_meV_per_atom": 9, "magnetic_order": "none"}, "notes_on_the_results": {"notes": ["Every transition is moved up by 0.73 eV, which makes the least direct gap 4.01 eV, as in HSE06. That is also its band gap.", "The transition across r²SCAN+rVV10's least direct gap, at the zone-boundary point k = (0.5, 0, 0.5), is allowed: its Kane energy 2|p|²/m is 1.23 eV, as a mean over polarisations (1.8 across c and 0.06 along c).", "Some polarisation reaches 1 per μm at 4.01 eV, and at 4.51 eV all of them do, a spread of 0.50 eV. By axis, it is first reached at 4.01 eV across c and 4.51 eV along c.", "Up to 11 eV, the mean ε₂, smoothed by 0.1 eV, has 5 peaks, of which the lowest in energy and the most prominent are 0.98 at 5.7 eV, 1.6 at 6.5 eV, 1.7 at 8.0 eV and 1.7 at 10.7 eV."]}, "run_times": {"this_property": ["HSE06 single point with band energies (6 atoms, 36 k-points, bands at 3 k-points): 7 s on 16 vCPUs (AMD EPYC).", "r²SCAN+rVV10 single point with independent-particle optics (6 atoms, 100 k-points, 50-point k-mesh for the optics, 51 bands, k·p interpolation between the k-points): 23 s on 4 vCPUs (Intel Xeon).", "r²SCAN+rVV10 single point with independent-particle optics (6 atoms, 100 k-points, 1 k-point for the optics, 14 empty bands): 15 s on 4 vCPUs (Intel Xeon).", "Together these used 4.4 vCPU-minutes."]}}